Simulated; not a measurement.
{"material": "amorphous TiO₂ on SiGe₃", "family": "amorphous insulators on silicon, germanium and other cubic channels", "design": {"channel": "SiGe3", "host": "Ti", "guest": null, "share": 0.3, "nitrogen": 0}, "what": "one periodic stack of amorphous TiO₂ and SiGe₃(001), with two interfaces", "formula": "Ti41Ge64O98Si24", "method": "A stack is periodic, with two abrupt interfaces on SiGe₃(001), and has no native oxide, interlayer, hydrogen or fixed charge. The insulator has just enough extra anions to take the electrons of the faces' cut bonds. The channel is an unstrained, ordered cell of eight atoms, and not a random alloy. The insulator was melted and quenched between the faces by the learned potential PET-MAD, with every mass set to 25 u, under restraints that keep the channel whole, its back bonds free of anions, the anions apart and the film unpolarised. Then r²SCAN relaxed it for up to about eight steps at one k-point, with the channel's inner planes held, and lined up the two sides by the potentials at their atoms. The insulator's edges are medians over 6 cells of the glass alone, which PET-MAD quenched and r²SCAN relaxed. They are from PBE0 with 1/ε∞ of exact exchange, in one snapshot of PET-MAD's zero-point and 300 K vibrations. The channel's edges are HSE06's at r²SCAN's lattice, with the valence edge raised as spin–orbit coupling raises r²SCAN's. The code is our DFT code, but for the channel's lattice and spin–orbit shift and the glass's ε∞, which are VASP's.", "check_against_measurements": {"summary": "This method failed its check, against internal photoemission from one group on 12 channels and photoemission from seven groups on silicon. Between channels, a change in the insulator's conduction edge over the channel's valence edge was 0.68 eV off (root mean square), where 0.5 was allowed and predicting no change gives 0.70. A change of insulator was 0.69 eV off for electrons, against 0.64, and 0.87 for holes, against 0.92. Without silica, both were about twice as far off as predicting no change. Against internal photoemission, the conduction edges of insulators other than silica lay 0.5 eV too low on silicon, on average, and 0.5 eV too high on germanium. Barriers for holes were 0.7 eV too high on average, and Al₂O₃'s and HfO₂'s on silicon 0.9 to 2.3 eV too high. Nine of the alloy channels weren't compared, SiGe among them. The channel's gap, which the barrier for electrons subtracts, is unchecked, as are the density, the permittivity and the bonds.", "properties": {}}, "caveats": ["The potential feels no long-range field, and it sets where the ions near the interface end up, and so the interface's dipole. Melting eight pairs again in r²SCAN moved their mean barriers by up to 0.7 eV, and the standard errors leave that out.", "A stack has a gap if r²SCAN gives it over 0.3 eV at its one k-point. The others are averaged in, and the mean is unsound if they are the majority.", "By our own rule, a cell is partly crystallised if its cations' strongest Bragg peak is over half a perfect crystal's. Glassy ones have 0.15 to 0.4 of it, and some lie between.", "The hybrid's gaps of these glasses can miss those of real films by about 2 eV either way. Silica's is 9.9 eV against a measured 8.9 (Afanas'ev and Stesmans, 2000)."], "this_stack": {"electron_barrier_ev": 0.814, "hole_barrier_ev": 3.029, "r2scan_gap_at_one_k_point_ev": 0.879}, "mean_of_all_stacks": {"electron_barrier_ev": 0.695, "hole_barrier_ev": 3.148, "percent_with_a_gap": 100.0}, "partly_crystallised": false, "strongest_bragg_peak_of_the_cations": 0.199, "mean_atom_of_the_channel_faces": {"bonds_to_insulator_anions": 2.0, "bonds_to_insulator_cations": 0.0, "bonds_along_the_face": 0.0, "share_with_under_four_bonds": 0.0}, "largest_force_left_ev_angstrom": 0.109, "quench_ps": 14.1, "structure_from_learned_potential": {"lattice_angstrom": [[11.229, 0.0, 0.0], [0.0, 11.229, 0.0], [0.0, 0.0, 32.49]], "sites_fractional": [["Ge", 0.9823, 0.9799, 0.4287], ["Ge", 0.2643, 0.2704, 0.435], ["Ge", 0.025, 0.5246, 0.435], ["Ge", 0.2264, 0.7417, 0.4294], ["Ge", 0.5379, 0.0058, 0.4361], ["Ge", 0.7257, 0.2263, 0.4237], ["Ge", 0.4856, 0.471, 0.4314], ["Ge", 0.7751, 0.7735, 0.425], ["Ge", 0.3736, 0.1132, 0.3954], ["Ge", 0.3751, 0.6232, 0.3913], ["Ge", 0.8737, 0.119, 0.3852], ["Ge", 0.8777, 0.6168, 0.3885], ["Si", 0.1296, 0.3811, 0.3903], ["Si", 0.1217, 0.8751, 0.385], ["Si", 0.6187, 0.3707, 0.3845], ["Si", 0.6324, 0.8813, 0.3848], ["Si", 0.2502, 0.9995, 0.3473], ["Si", 0.2506, 0.501, 0.3468], ["Si", 0.7505, 0.0002, 0.3428], ["Si", 0.7474, 0.4968, 0.3464], ["Ge", 0.0035, 0.2546, 0.3475], ["Ge", 0.9978, 0.7476, 0.3448], ["Ge", 0.4919, 0.242, 0.3464], ["Ge", 0.5007, 0.7507, 0.3474], ["Ge", 0.1264, 0.1236, 0.3024], ["Ge", 0.3736, 0.3764, 0.3024], ["Ge", 0.1264, 0.6236, 0.3024], ["Ge", 0.3736, 0.8764, 0.3024], ["Ge", 0.6264, 0.1236, 0.3024], ["Ge", 0.8736, 0.3764, 0.3024], ["Ge", 0.6264, 0.6236, 0.3024], ["Ge", 0.8736, 0.8764, 0.3024], ["Ge", 0.0014, 0.9986, 0.2583], ["Ge", 0.2486, 0.2514, 0.2583], ["Ge", 0.0014, 0.4986, 0.2583], ["Ge", 0.2486, 0.7514, 0.2583], ["Ge", 0.5014, 0.9986, 0.2583], ["Ge", 0.7486, 0.2514, 0.2583], ["Ge", 0.5014, 0.4986, 0.2583], ["Ge", 0.7486, 0.7514, 0.2583], ["Ge", 0.3736, 0.1236, 0.2151], ["Ge", 0.3736, 0.6236, 0.2151], ["Ge", 0.8736, 0.1236, 0.2151], ["Ge", 0.8736, 0.6236, 0.2151], ["Si", 0.1264, 0.3764, 0.215], ["Si", 0.1264, 0.8764, 0.215], ["Si", 0.6264, 0.3764, 0.215], ["Si", 0.6264, 0.8764, 0.215], ["Si", 0.2486, 0.9986, 0.1728], ["Si", 0.2486, 0.4986, 0.1728], ["Si", 0.7486, 0.9986, 0.1728], ["Si", 0.7486, 0.4986, 0.1728], ["Ge", 0.0014, 0.2514, 0.1728], ["Ge", 0.0014, 0.7514, 0.1728], ["Ge", 0.5014, 0.2514, 0.1728], ["Ge", 0.5014, 0.7514, 0.1728], ["Ge", 0.1264, 0.1236, 0.1296], ["Ge", 0.3736, 0.3764, 0.1296], ["Ge", 0.1264, 0.6236, 0.1296], ["Ge", 0.3736, 0.8764, 0.1296], ["Ge", 0.6264, 0.1236, 0.1296], ["Ge", 0.8736, 0.3764, 0.1296], ["Ge", 0.6264, 0.6236, 0.1296], ["Ge", 0.8736, 0.8764, 0.1296], ["Ge", 0.9922, 0.0076, 0.0873], ["Ge", 0.2554, 0.2449, 0.0834], ["Ge", 0.0046, 0.4933, 0.0848], ["Ge", 0.25, 0.7503, 0.086], ["Ge", 0.498, 0.9992, 0.0823], ["Ge", 0.7481, 0.251, 0.0843], ["Ge", 0.4992, 0.5009, 0.0882], ["Ge", 0.7473, 0.7467, 0.0855], ["Ge", 0.3653, 0.1089, 0.0338], ["Ge", 0.3744, 0.6197, 0.0445], ["Ge", 0.8694, 0.1248, 0.0391], ["Ge", 0.8609, 0.6016, 0.0437], ["Si", 0.1381, 0.3785, 0.0417], ["Si", 0.1136, 0.875, 0.05], ["Si", 0.6155, 0.376, 0.0461], ["Si", 0.624, 0.8704, 0.0418], ["Si", 0.2053, 0.9841, 0.9982], ["Si", 0.269, 0.495, 0.9985], ["Si", 0.7636, 0.9711, 0.0011], ["Si", 0.7214, 0.4959, 0.9996], ["Ge", 0.0369, 0.2258, 0.0018], ["Ge", 0.968, 0.7615, 0.0119], ["Ge", 0.4721, 0.2836, 0.9996], ["Ge", 0.5235, 0.7148, 0.0002], ["Ti", 0.4078, 0.4003, 0.851], ["O", 0.2251, 0.5919, 0.9646], ["O", 0.8589, 0.502, 0.8118], ["O", 0.6857, 0.1926, 0.8136], ["O", 0.4678, 0.4387, 0.7344], ["Ti", 0.381, 0.1106, 0.6486], ["O", 0.6246, 0.5041, 0.9011], ["O", 0.3823, 0.7678, 0.6735], ["Ti", 0.7445, 0.8176, 0.7002], ["O", 0.3006, 0.2796, 0.8436], ["Ti", 0.4831, 0.9165, 0.8437], ["O", 0.4398, 0.0937, 0.8453], ["Ti", 0.4219, 0.6678, 0.9003], ["O", 0.1018, 0.0681, 0.7107], ["O", 0.8939, 0.4773, 0.7028], ["O", 0.7562, 0.8127, 0.7597], ["O", 0.6134, 0.47, 0.6758], ["O", 0.5502, 0.4696, 0.8223], ["O", 0.0034, 0.8904, 0.7559], ["O", 0.8086, 0.3012, 0.4606], ["Ti", 0.4079, 0.3322, 0.5777], ["O", 0.4579, 0.7393, 0.5211], ["Ti", 0.689, 0.5117, 0.8508], ["Ti", 0.591, 0.1542, 0.857], ["O", 0.0956, 0.501, 0.8437], ["O", 0.8612, 0.1742, 0.707], ["O", 0.708, 0.0137, 0.9579], ["O", 0.272, 0.8337, 0.47], ["O", 0.8656, 0.0559, 0.7699], ["O", 0.3119, 0.92, 0.8477], ["O", 0.5281, 0.2989, 0.8753], ["O", 0.1748, 0.1159, 0.887], ["O", 0.8111, 0.8472, 0.905], ["O", 0.9786, 0.2806, 0.8711], ["O", 0.1866, 0.6168, 0.7382], ["Ti", 0.6246, 0.7622, 0.5153], ["O", 0.4655, 0.7283, 0.9499], ["O", 0.8987, 0.7913, 0.826], ["Ti", 0.3151, 0.713, 0.7199], ["O", 0.4953, 0.3681, 0.6203], ["O", 0.652, 0.6271, 0.5486], ["O", 0.3239, 0.5051, 0.6656], ["O", 0.8638, 0.0534, 0.8483], ["O", 0.2234, 0.8427, 0.7361], ["O", 0.5812, 0.8719, 0.7075], ["O", 0.3247, 0.8709, 0.5647], ["Ti", 0.4484, 0.4016, 0.6746], ["O", 0.6375, 0.6084, 0.9879], ["O", 0.52, 0.724, 0.6072], ["O", 0.3881, 0.253, 0.6786], ["O", 0.9692, 0.2538, 0.5265], ["Ti", 0.8374, 0.2174, 0.8407], ["O", 0.3826, 0.5091, 0.8896], ["O", 0.6277, 0.1182, 0.737], ["O", 0.7013, 0.724, 0.4691], ["O", 0.8671, 0.8731, 0.995], ["O", 0.9259, 0.0675, 0.9244], ["Ti", 0.0389, 0.1745, 0.9104], ["O", 0.2306, 0.0861, 0.7877], ["O", 0.3782, 0.0364, 0.7167], ["O", 0.8815, 0.8711, 0.4473], ["O", 0.7489, 0.3642, 0.7446], ["Ti", 0.5264, 0.997, 0.739], ["O", 0.1276, 0.6358, 0.4514], ["O", 0.1931, 0.2408, 0.4817], ["O", 0.1274, 0.0977, 0.9822], ["O", 0.6827, 0.8137, 0.6442], ["O", 0.8962, 0.2772, 0.7923], ["Ti", 0.8997, 0.7381, 0.8805], ["Ti", 0.7936, 0.6841, 0.7878], ["Ti", 0.1781, 0.541, 0.7953], ["O", 0.5271, 0.9185, 0.4818], ["Ti", 0.2734, 0.1181, 0.8415], ["O", 0.2702, 0.7283, 0.8939], ["O", 0.3808, 0.1657, 0.5926], ["O", 0.1665, 0.7089, 0.8099], ["Ti", 0.3714, 0.8939, 0.5088], ["O", 0.8566, 0.9261, 0.6887], ["O", 0.0571, 0.5226, 0.638], ["Ti", 0.1638, 0.7341, 0.9409], ["O", 0.3756, 0.3726, 0.4506], ["O", 0.0331, 0.045, 0.474], ["O", 0.7446, 0.4144, 0.5349], ["O", 0.7778, 0.3734, 0.8672], ["O", 0.8394, 0.6457, 0.616], ["O", 0.6191, 0.9876, 0.8713], ["O", 0.0773, 0.4277, 0.7676], ["O", 0.1315, 0.0786, 0.5585], ["O", 0.0188, 0.7127, 0.9636], ["Ti", 0.0858, 0.153, 0.5113], ["Ti", 0.2146, 0.51, 0.6222], ["O", 0.9642, 0.485, 0.4824], ["O", 0.2528, 0.3872, 0.5897], ["Ti", 0.7799, 0.0105, 0.9062], ["Ti", 0.5881, 0.4639, 0.5287], ["Ti", 0.1795, 0.8189, 0.8492], ["O", 0.7591, 0.4117, 0.9613], ["O", 0.2558, 0.0284, 0.634], ["Ti", 0.4927, 0.5413, 0.7722], ["O", 0.4457, 0.5219, 0.56], ["Ti", 0.9388, 0.9445, 0.8082], ["Ti", 0.9502, 0.4538, 0.859], ["O", 0.5604, 0.2772, 0.955], ["O", 0.5136, 0.9299, 0.7896], ["Ti", 0.8709, 0.3678, 0.5053], ["O", 0.3362, 0.0462, 0.5184], ["O", 0.2564, 0.6409, 0.593], ["O", 0.5125, 0.3228, 0.5341], ["O", 0.2193, 0.8756, 0.9647], ["Ti", 0.7047, 0.7185, 0.5958], ["O", 0.0175, 0.7222, 0.6867], ["O", 0.4971, 0.9945, 0.6406], ["O", 0.3614, 0.3925, 0.9829], ["O", 0.7074, 0.8361, 0.5566], ["O", 0.7203, 0.1823, 0.8955], ["Ti", 0.0597, 0.7389, 0.7393], ["Ti", 0.9228, 0.4344, 0.7609], ["O", 0.8984, 0.5744, 0.8912], ["Ti", 0.9334, 0.6001, 0.661], ["O", 0.3322, 0.4974, 0.8038], ["Ti", 0.7677, 0.2002, 0.7514], ["Ti", 0.9405, 0.0338, 0.7185], ["O", 0.4281, 0.6855, 0.7567], ["Ti", 0.2772, 0.0312, 0.5741], ["O", 0.0319, 0.2862, 0.9518], ["O", 0.6632, 0.5847, 0.7615], ["O", 0.0604, 0.7765, 0.8914], ["O", 0.0812, 0.9443, 0.832], ["Ti", 0.6632, 0.3456, 0.9185], ["Ti", 0.719, 0.5045, 0.7121], ["Ti", 0.402, 0.673, 0.5715], ["O", 0.7212, 0.6682, 0.8403], ["O", 0.4903, 0.7586, 0.8614], ["O", 0.632, 0.1258, 0.4508], ["O", 0.9449, 0.6399, 0.7623], ["O", 0.5639, 0.5106, 0.4758], ["Ti", 0.2258, 0.0115, 0.7386], ["O", 0.7799, 0.6603, 0.6945], ["Ti", 0.5148, 0.8408, 0.6511]]}, "structure_after_r2scan": {"lattice_angstrom": [[11.229, 0.0, 0.0], [0.0, 11.229, 0.0], [0.0, 0.0, 32.49]], "sites_fractional": [["Ge", 0.9844, 0.982, 0.4282], ["Ge", 0.2682, 0.2742, 0.4338], ["Ge", 0.0305, 0.528, 0.4338], ["Ge", 0.2297, 0.7459, 0.4293], ["Ge", 0.5427, 0.0097, 0.4341], ["Ge", 0.728, 0.2296, 0.4229], ["Ge", 0.4875, 0.4736, 0.431], ["Ge", 0.7788, 0.7763, 0.4239], ["Ge", 0.3742, 0.1138, 0.396], ["Ge", 0.3781, 0.6269, 0.3921], ["Ge", 0.8764, 0.122, 0.3854], ["Ge", 0.8793, 0.6175, 0.3887], ["Si", 0.1337, 0.3836, 0.3898], ["Si", 0.1238, 0.877, 0.3854], ["Si", 0.6202, 0.3732, 0.3848], ["Si", 0.6362, 0.8826, 0.3842], ["Si", 0.2514, 0.0004, 0.3469], ["Si", 0.2538, 0.5042, 0.3464], ["Si", 0.7536, 0.0029, 0.3424], ["Si", 0.7488, 0.498, 0.3458], ["Ge", 0.006, 0.2569, 0.3467], ["Ge", 0.9993, 0.7492, 0.3447], ["Ge", 0.4933, 0.243, 0.3465], ["Ge", 0.5026, 0.7523, 0.3468], ["Ge", 0.1264, 0.1236, 0.3024], ["Ge", 0.3736, 0.3764, 0.3024], ["Ge", 0.1264, 0.6236, 0.3024], ["Ge", 0.3736, 0.8764, 0.3024], ["Ge", 0.6264, 0.1236, 0.3024], ["Ge", 0.8736, 0.3764, 0.3024], ["Ge", 0.6264, 0.6236, 0.3024], ["Ge", 0.8736, 0.8764, 0.3024], ["Ge", 0.0014, 0.9986, 0.2583], ["Ge", 0.2486, 0.2514, 0.2583], ["Ge", 0.0014, 0.4986, 0.2583], ["Ge", 0.2486, 0.7514, 0.2583], ["Ge", 0.5014, 0.9986, 0.2583], ["Ge", 0.7486, 0.2514, 0.2583], ["Ge", 0.5014, 0.4986, 0.2583], ["Ge", 0.7486, 0.7514, 0.2583], ["Ge", 0.3736, 0.1236, 0.2151], ["Ge", 0.3736, 0.6236, 0.2151], ["Ge", 0.8736, 0.1236, 0.2151], ["Ge", 0.8736, 0.6236, 0.2151], ["Si", 0.1264, 0.3764, 0.215], ["Si", 0.1264, 0.8764, 0.215], ["Si", 0.6264, 0.3764, 0.215], ["Si", 0.6264, 0.8764, 0.215], ["Si", 0.2486, 0.9986, 0.1728], ["Si", 0.2486, 0.4986, 0.1728], ["Si", 0.7486, 0.9986, 0.1728], ["Si", 0.7486, 0.4986, 0.1728], ["Ge", 0.0014, 0.2514, 0.1728], ["Ge", 0.0014, 0.7514, 0.1728], ["Ge", 0.5014, 0.2514, 0.1728], ["Ge", 0.5014, 0.7514, 0.1728], ["Ge", 0.1264, 0.1236, 0.1296], ["Ge", 0.3736, 0.3764, 0.1296], ["Ge", 0.1264, 0.6236, 0.1296], ["Ge", 0.3736, 0.8764, 0.1296], ["Ge", 0.6264, 0.1236, 0.1296], ["Ge", 0.8736, 0.3764, 0.1296], ["Ge", 0.6264, 0.6236, 0.1296], ["Ge", 0.8736, 0.8764, 0.1296], ["Ge", 0.9923, 0.008, 0.0871], ["Ge", 0.2551, 0.2466, 0.0828], ["Ge", 0.0039, 0.4944, 0.0848], ["Ge", 0.2494, 0.7515, 0.0865], ["Ge", 0.4984, 0.0001, 0.0823], ["Ge", 0.7479, 0.2515, 0.0845], ["Ge", 0.4983, 0.5023, 0.0879], ["Ge", 0.7478, 0.7468, 0.0852], ["Ge", 0.3673, 0.1118, 0.0326], ["Ge", 0.3747, 0.6245, 0.0438], ["Ge", 0.8705, 0.128, 0.0383], ["Ge", 0.8644, 0.6058, 0.0423], ["Si", 0.1386, 0.3824, 0.0408], ["Si", 0.1151, 0.8761, 0.0495], ["Si", 0.6172, 0.3784, 0.0457], ["Si", 0.6265, 0.8738, 0.0411], ["Si", 0.2058, 0.9873, 0.9985], ["Si", 0.2707, 0.4995, 0.9978], ["Si", 0.7676, 0.9747, 0.0007], ["Si", 0.7211, 0.5013, 0.0], ["Ge", 0.0388, 0.2292, 0.0016], ["Ge", 0.9702, 0.7666, 0.0107], ["Ge", 0.4739, 0.2893, 0.999], ["Ge", 0.5255, 0.7199, 0.0004], ["Ti", 0.4118, 0.4154, 0.8487], ["O", 0.2283, 0.5966, 0.9632], ["O", 0.8879, 0.5139, 0.805], ["O", 0.6915, 0.2049, 0.8115], ["O", 0.4882, 0.4379, 0.7368], ["Ti", 0.3838, 0.1266, 0.6499], ["O", 0.6287, 0.5201, 0.9018], ["O", 0.3943, 0.7913, 0.6678], ["Ti", 0.7531, 0.8351, 0.6991], ["O", 0.3106, 0.2911, 0.839], ["Ti", 0.4879, 0.9298, 0.8431], ["O", 0.4474, 0.1079, 0.8429], ["Ti", 0.4261, 0.6794, 0.8997], ["O", 0.1137, 0.0921, 0.7067], ["O", 0.9014, 0.4952, 0.7048], ["O", 0.7559, 0.8351, 0.7587], ["O", 0.6193, 0.4965, 0.6768], ["O", 0.5547, 0.4936, 0.8231], ["O", 0.0434, 0.9287, 0.7557], ["O", 0.807, 0.3049, 0.4611], ["Ti", 0.4161, 0.3536, 0.5809], ["O", 0.4641, 0.7494, 0.521], ["Ti", 0.6931, 0.5314, 0.8525], ["Ti", 0.5962, 0.1689, 0.855], ["O", 0.1108, 0.5183, 0.8419], ["O", 0.8669, 0.1887, 0.705], ["O", 0.7136, 0.0226, 0.9573], ["O", 0.2771, 0.8408, 0.4697], ["O", 0.8698, 0.065, 0.7667], ["O", 0.3204, 0.9367, 0.8502], ["O", 0.5349, 0.3153, 0.8727], ["O", 0.1816, 0.1377, 0.8859], ["O", 0.8175, 0.8614, 0.9033], ["O", 0.9816, 0.2988, 0.8695], ["O", 0.1902, 0.632, 0.7368], ["Ti", 0.6308, 0.7774, 0.5135], ["O", 0.469, 0.7368, 0.9494], ["O", 0.906, 0.822, 0.8238], ["Ti", 0.3277, 0.7052, 0.7084], ["O", 0.5062, 0.3902, 0.6231], ["O", 0.6597, 0.6424, 0.5484], ["O", 0.3351, 0.544, 0.6724], ["O", 0.876, 0.0757, 0.8464], ["O", 0.2378, 0.8469, 0.7262], ["O", 0.5874, 0.8879, 0.7056], ["O", 0.3353, 0.8841, 0.5643], ["Ti", 0.4562, 0.4218, 0.6769], ["O", 0.6366, 0.6119, 0.9872], ["O", 0.5345, 0.7467, 0.6053], ["O", 0.3885, 0.2776, 0.6786], ["O", 0.9685, 0.2581, 0.5261], ["Ti", 0.842, 0.2346, 0.8392], ["O", 0.3849, 0.521, 0.8882], ["O", 0.6284, 0.1272, 0.7352], ["O", 0.7044, 0.7279, 0.4685], ["O", 0.8693, 0.8767, 0.9922], ["O", 0.9294, 0.0799, 0.9228], ["Ti", 0.0418, 0.1884, 0.9082], ["O", 0.2382, 0.0907, 0.7862], ["O", 0.3785, 0.049, 0.7148], ["O", 0.8831, 0.874, 0.4469], ["O", 0.7523, 0.3712, 0.7427], ["Ti", 0.5238, 0.0074, 0.7378], ["O", 0.1298, 0.6409, 0.4511], ["O", 0.1921, 0.2458, 0.4802], ["O", 0.1252, 0.0993, 0.983], ["O", 0.6958, 0.8351, 0.6428], ["O", 0.906, 0.2793, 0.7892], ["Ti", 0.8982, 0.7511, 0.8765], ["Ti", 0.8085, 0.7093, 0.7847], ["Ti", 0.1882, 0.5612, 0.7925], ["O", 0.5342, 0.9222, 0.4807], ["Ti", 0.2788, 0.1282, 0.8396], ["O", 0.2758, 0.7406, 0.8933], ["O", 0.385, 0.1874, 0.5937], ["O", 0.1798, 0.73, 0.8082], ["Ti", 0.3789, 0.9022, 0.5077], ["O", 0.8742, 0.9371, 0.6893], ["O", 0.0654, 0.5376, 0.6398], ["Ti", 0.1647, 0.7398, 0.9399], ["O", 0.38, 0.3738, 0.4508], ["O", 0.0345, 0.0482, 0.4739], ["O", 0.7485, 0.4279, 0.5346], ["O", 0.7804, 0.3938, 0.8613], ["O", 0.8468, 0.661, 0.6167], ["O", 0.6274, 0.004, 0.8699], ["O", 0.0906, 0.4422, 0.7657], ["O", 0.1447, 0.091, 0.5568], ["O", 0.0202, 0.7179, 0.9618], ["Ti", 0.0858, 0.1595, 0.5098], ["Ti", 0.2234, 0.533, 0.6264], ["O", 0.968, 0.4861, 0.4811], ["O", 0.262, 0.4098, 0.5953], ["Ti", 0.7831, 0.0234, 0.906], ["Ti", 0.5937, 0.4802, 0.529], ["Ti", 0.1859, 0.8327, 0.8499], ["O", 0.7595, 0.4197, 0.9606], ["O", 0.2667, 0.0392, 0.6327], ["Ti", 0.5027, 0.5538, 0.7708], ["O", 0.4515, 0.5407, 0.5623], ["Ti", 0.9566, 0.9689, 0.8072], ["Ti", 0.9643, 0.471, 0.8554], ["O", 0.5596, 0.2868, 0.9526], ["O", 0.5109, 0.9383, 0.7884], ["Ti", 0.8726, 0.3736, 0.5046], ["O", 0.3531, 0.0576, 0.5179], ["O", 0.2651, 0.6611, 0.5969], ["O", 0.515, 0.3407, 0.5367], ["O", 0.2199, 0.8823, 0.9633], ["Ti", 0.7149, 0.7364, 0.5938], ["O", 0.0274, 0.74, 0.6841], ["O", 0.509, 0.0219, 0.6399], ["O", 0.3635, 0.3975, 0.9819], ["O", 0.7195, 0.8508, 0.554], ["O", 0.7271, 0.2003, 0.8939], ["Ti", 0.0809, 0.7642, 0.7356], ["Ti", 0.9363, 0.4267, 0.7591], ["O", 0.9095, 0.5858, 0.8885], ["Ti", 0.9398, 0.6173, 0.6616], ["O", 0.3424, 0.5159, 0.8012], ["Ti", 0.769, 0.2066, 0.749], ["Ti", 0.953, 0.0528, 0.7164], ["O", 0.4394, 0.6879, 0.7459], ["Ti", 0.291, 0.0486, 0.5722], ["O", 0.0379, 0.2911, 0.9512], ["O", 0.6738, 0.5996, 0.7632], ["O", 0.0636, 0.7826, 0.8887], ["O", 0.0928, 0.965, 0.8355], ["Ti", 0.6645, 0.3556, 0.9182], ["Ti", 0.7259, 0.5179, 0.7143], ["Ti", 0.4099, 0.6929, 0.5727], ["O", 0.7511, 0.683, 0.8411], ["O", 0.4973, 0.7712, 0.861], ["O", 0.6333, 0.13, 0.45], ["O", 0.9576, 0.6899, 0.7621], ["O", 0.5638, 0.5185, 0.4759], ["Ti", 0.2209, 0.0147, 0.7367], ["O", 0.7879, 0.6776, 0.6963], ["Ti", 0.5282, 0.8666, 0.649]]}, "definitions": "The barrier for holes is the channel's valence edge less the insulator's, and that for electrons is the insulator's conduction edge less the channel's. By our own rule, the glass's valence edge passes over one filled level for every 20 anions, which in oxides usually puts it 0.2 to 0.7 eV under the highest, and with nitrogen can put it further. Its conduction edge passes over up to as many empty levels that are spread over fewer than ten atoms.", "run_times": ["r²SCAN and HSE06 on the channel's crystal in our DFT code (8 atoms): 227 s on 16 vCPUs (AMD EPYC).", "melt, quench and vibrations of the glass with PET-MAD, 6 runs (105 atoms): 1,273 to 3,228 s each on 4 vCPUs (AMD EPYC, Intel Xeon).", "r²SCAN relaxation of the glass in our DFT code, 6 runs (105 atoms): 143 to 1,404 s each on 16 vCPUs (AMD EPYC, Intel Xeon).", "levels of the glass in our DFT code, once with HSE06 and twice with dielectric-dependent PBE0, 6 runs (105 atoms): 282 to 732 s each on 16 vCPUs (AMD EPYC).", "melt and quench of the insulator on the channel with PET-MAD, 10 runs (227 atoms): 776 to 1,218 s each on 16 vCPUs (AMD EPYC, Intel Xeon).", "r²SCAN relaxation of the stack in our DFT code, 10 runs (227 atoms): 209 to 519 s each on 16 vCPUs (AMD EPYC, Intel Xeon)."]}